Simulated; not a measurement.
{"formula": "Sr8AgGa2", "space_group": "Cm", "property": "plasma frequency and Fermi velocity", "method": {"name": "r²SCAN", "program": "The DFT code and BoltzTraP2 26.3.1", "known_error": "In our tests on 28 metals, its plasma frequencies missed the measured ones by 13% in the median and were mostly too high, most of all in the magnets Fe and FeSn, at 1.7 and 2.6 times the measured."}, "notes": ["BoltzTraP2 interpolated the bands from 979 irreducible k-points. The sums over the Fermi surface are at 300 K, without spin–orbit coupling. The plasma frequency is Drude's, unscreened. All electrons are taken to have one mean free path λ, which isn't calculated. Correlations that make electrons heavier are left out.", "These are the figures of the magnetic order that is given, and can change much with that order."], "caution": "The crystal's structure or ground state is in some doubt; see the notes after the results.", "values": {"plasma_frequency_eV": 1.36, "rms_fermi_velocity_1e5_m_per_s": 2.18, "resistivity_times_mean_free_path_1e-16_ohm_m2": 62.8, "lowest_plasma_frequency_eV": 1.28, "highest_plasma_frequency_eV": 1.44, "resistivity_times_mean_free_path_along_best_axis_1e-16_ohm_m2": 55.3, "resistivity_times_mean_free_path_along_worst_axis_1e-16_ohm_m2": 72.4, "spin_polarisation_of_current_percent": 43}, "structure": {"cell": {"a": 9.921, "b": 14.368, "c": 6.913, "beta": 108.27}, "sites": [["Sr", "2a", 0, 0, 0], ["Sr", "2a", 0.2659, 0, 0.592], ["Sr", "4b", 0.1276, 0.2885, 0.7838], ["Sr", "4b", 0.3362, 0.3673, 0.3895], ["Sr", "4b", 0.4229, 0.1352, 0.1795], ["Ag", "2a", 0.6356, 0, 0.9924], ["Ga", "4b", 0.1345, 0.1862, 0.3009]], "relaxed_in": "r²SCAN", "starting_structure": "a calculated one from the Alexandria database"}, "ground_state": {"method": "r²SCAN", "program": "dft", "energy_above_hull_meV_per_atom": 87, "magnetic_order": "ferromagnetic", "kind_of_order_is_decided_in_this_method": false}, "notes_on_the_results": {"notes": ["The plasma frequency is 1.44 eV at 9° from the normal to the ab plane, 1.36 along b and 1.28 at 9° from a, with a root mean square of 1.36.", "The resistivity times λ is 55.3 × 10⁻¹⁶ Ω m² at 7° from the normal to the ab plane, 62.8 along b and 72.4 at 7° from a, with a harmonic mean of 62.8.", "The mean plasma frequency is 1.15 eV for the majority spin and 0.73 eV for the minority spin, which add in squares. In these sums the two spins have 0.43 and 0.20 states per eV and atom, with root-mean-square velocities of 2.24 and 2.07 × 10⁵ m/s. With one relaxation time, the current's spin polarisation is 43%, in favour of the majority spin.", "The remaining notes are on the crystal's structure and ground state.", "The magnetic order is undecided, since no order with opposed spins was tried. DFT often gives a metal weak moments that the real one lacks, so this one's may not be real."]}, "run_times": {"this_property": ["r²SCAN single point with band energies, 8 runs (11 atoms, 200 k-points, spin-polarised): from 85 s (bands at 63 k-points) to 6.3 min (bands at 489 k-points) on 16 vCPUs, summing to 32 min.", "BoltzTraP2, band interpolation and Boltzmann transport, 4 runs (11 atoms): from 3 s (13 bands, 63 irreducible k-points) to 7 s (14 bands, 979 irreducible k-points) on 4 vCPUs (AMD EPYC), summing to 16 s.", "Together these used 8.6 vCPU-hours."]}}